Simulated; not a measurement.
{"formula": "Ca2B5O9Cl·H2O", "space_group": "Cc", "property": "electric field gradients and quadrupole couplings", "method": {"name": "r²SCAN", "program": "dft", "known_error": "In our tests on 74 crystals, 83 quadrupole couplings of various elements lay typically 10% from the measured ones, and within 25% four times in five, though small ones can be far off."}, "notes": ["The gradients are for atoms at rest. Vzz is the tensor's principal value of largest size. A coupling is the size of eQVzz/h, for the isotope's tabulated quadrupole moment Q (Stone, IAEA, INDC(NDS)-0833, 2021). A site's number counts its element's sites in the structure's order.", "Our tests had no ²H. Where water or a CH₃, NH₃ or NH₄ group turns, a measured coupling is an average, and can be far smaller.", "The remaining notes are on the crystal's structure and ground state.", "The gap in r²SCAN is typically 20 to 30% too narrow, by our tests."], "caution": "Some of these results are doubtful; see the notes after them.", "values": {"sites": {"Ca1": {"Vzz_1e21_V_per_m2": 3.66, "asymmetry": 0.83, "isotope": "43Ca", "quadrupole_coupling_size_MHz": 3.61, "highest_NQR_line_MHz": 0.716}, "Ca2": {"Vzz_1e21_V_per_m2": -2.24, "asymmetry": 0.64, "isotope": "43Ca", "quadrupole_coupling_size_MHz": 2.21, "highest_NQR_line_MHz": 0.452}, "H1": {"Vzz_1e21_V_per_m2": 4.25, "asymmetry": 0.1, "isotope": "2H", "quadrupole_coupling_size_MHz": 0.294, "highest_NQR_line_MHz": 0.228}, "H2": {"Vzz_1e21_V_per_m2": 3.79, "asymmetry": 0.13, "isotope": "2H", "quadrupole_coupling_size_MHz": 0.262, "highest_NQR_line_MHz": 0.205}, "B1": {"Vzz_1e21_V_per_m2": 2.54, "asymmetry": 0.09, "isotope": "11B", "quadrupole_coupling_size_MHz": 2.5, "highest_NQR_line_MHz": 1.25}, "B2": {"Vzz_1e21_V_per_m2": -0.29, "asymmetry": 0.67, "isotope": "11B", "quadrupole_coupling_size_MHz": 0.283, "highest_NQR_line_MHz": 0.152}, "B3": {"Vzz_1e21_V_per_m2": 2.52, "asymmetry": 0.12, "isotope": "11B", "quadrupole_coupling_size_MHz": 2.47, "highest_NQR_line_MHz": 1.24}, "B4": {"Vzz_1e21_V_per_m2": -0.45, "asymmetry": 0.51, "isotope": "11B", "quadrupole_coupling_size_MHz": 0.446, "highest_NQR_line_MHz": 0.232}, "B5": {"Vzz_1e21_V_per_m2": -0.54, "asymmetry": 0.72, "isotope": "11B", "quadrupole_coupling_size_MHz": 0.532, "highest_NQR_line_MHz": 0.288}, "O1": {"Vzz_1e21_V_per_m2": -15.0, "asymmetry": 0.75, "isotope": "17O", "quadrupole_coupling_size_MHz": 9.3, "highest_NQR_line_MHz": 2.56}, "O2": {"Vzz_1e21_V_per_m2": 8.26, "asymmetry": 0.77, "isotope": "17O", "quadrupole_coupling_size_MHz": 5.12, "highest_NQR_line_MHz": 1.4}, "O3": {"Vzz_1e21_V_per_m2": 8.41, "asymmetry": 0.26, "isotope": "17O", "quadrupole_coupling_size_MHz": 5.2, "highest_NQR_line_MHz": 1.54}, "O4": {"Vzz_1e21_V_per_m2": 7.98, "asymmetry": 0.2, "isotope": "17O", "quadrupole_coupling_size_MHz": 4.94, "highest_NQR_line_MHz": 1.47}, "O5": {"Vzz_1e21_V_per_m2": 8.87, "asymmetry": 0.75, "isotope": "17O", "quadrupole_coupling_size_MHz": 5.49, "highest_NQR_line_MHz": 1.51}, "O6": {"Vzz_1e21_V_per_m2": 8.82, "asymmetry": 0.11, "isotope": "17O", "quadrupole_coupling_size_MHz": 5.46, "highest_NQR_line_MHz": 1.63}, "O7": {"Vzz_1e21_V_per_m2": 7.09, "asymmetry": 0.64, "isotope": "17O", "quadrupole_coupling_size_MHz": 4.39, "highest_NQR_line_MHz": 1.23}, "O8": {"Vzz_1e21_V_per_m2": 7.84, "asymmetry": 0.6, "isotope": "17O", "quadrupole_coupling_size_MHz": 4.86, "highest_NQR_line_MHz": 1.37}, "O9": {"Vzz_1e21_V_per_m2": 7.43, "asymmetry": 1.0, "isotope": "17O", "quadrupole_coupling_size_MHz": 4.6, "highest_NQR_line_MHz": 1.22}, "O10": {"Vzz_1e21_V_per_m2": 7.03, "asymmetry": 0.48, "isotope": "17O", "quadrupole_coupling_size_MHz": 4.35, "highest_NQR_line_MHz": 1.25}, "Cl": {"Vzz_1e21_V_per_m2": 2.47, "asymmetry": 0.76, "Vzz_axis": "at 73° to the line to its nearest atom, an H", "isotope": "35Cl", "quadrupole_coupling_size_MHz": 4.88, "highest_NQR_line_MHz": 2.66}}}, "structure": {"cell": {"a": 6.302, "b": 11.331, "c": 11.432, "beta": 89.9}, "sites": [["Ca", "4a", 0, 0.0258, 0], ["Ca", "4a", 0.1592, 0.2507, 0.725], ["H", "4a", 0.1222, 0.482, 0.2654], ["H", "4a", 0.4043, 0.0367, 0.2378], ["B", "4a", 0.0422, 0.4655, 0.9948], ["B", "4a", 0.1693, 0.2648, 0.0604], ["B", "4a", 0.2016, 0.2571, 0.2853], ["B", "4a", 0.3059, 0.2011, 0.4871], ["B", "4a", 0.4814, 0.1871, 0.9495], ["O", "4a", 0.0561, 0.4519, 0.7268], ["O", "4a", 0.0881, 0.2212, 0.5163], ["O", "4a", 0.1064, 0.4239, 0.4656], ["O", "4a", 0.2032, 0.3872, 0.0162], ["O", "4a", 0.2608, 0.1786, 0.979], ["O", "4a", 0.2741, 0.253, 0.174], ["O", "4a", 0.336, 0.0708, 0.4962], ["O", "4a", 0.3589, 0.2387, 0.3669], ["O", "4a", 0.4424, 0.2627, 0.5709], ["O", "4a", 0.499, 0.2152, 0.8198], ["Cl", "4a", 0.0547, 0.0087, 0.7499]], "relaxed_in": "r²SCAN", "starting_structure": "a measured one from the Crystallography Open Database"}, "ground_state": {"method": "r²SCAN", "program": "dft", "energy_above_hull_meV_per_atom": 0, "magnetic_order": "none"}, "notes_on_the_results": {"notes": ["By Löwdin's projections, Cl's p orbital along the axis of Vzz holds 1.83 electrons, and the two across it 1.87 each on average. These counts move charge from anions to cations, so they compare only between sites with like neighbours, and to about 0.03 electron. In our tests an imbalance of under 0.2 electron followed the gradient poorly.", "Where the asymmetry is near 1, Vzz's sign and axis say little."]}, "run_times": {"this_property": ["r²SCAN single point with electric field gradients (40 atoms, 96 k-points): 22 s on 16 vCPUs (AMD EPYC).", "r²SCAN single point (40 atoms, 96 k-points): 37 s on 16 vCPUs (AMD EPYC).", "Together these used 16 vCPU-minutes."]}}